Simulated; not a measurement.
{"formula": "Fe3B2", "space_group": "P4/mbm", "property": "relaxed structure and formation energy", "method": {"name": "r²SCAN", "program": "dft", "known_error": "On magnetic metals in our tests, it missed measured formation enthalpies by 0.08 eV per atom and volumes by 2% on average. Its competing phases and elements may have used one too. Put on one zero, their energies agreed within 0.13 meV per atom in nine of ten, but about one magnetic run in fifty ended in another state."}, "notes": ["A learned potential took the relaxation's first steps, and DFT finished it. No distortion of lower symmetry was looked for, except any that an order of spins or orbitals brings, so the crystal may be unstable against one.", "The hull is built from a list of measured and predicted phases of these elements, in the same method. Most of those were relaxed by a learned potential and then loosely by DFT, which in a few left the potential's cell as it was.", "In our tests the cohesive energies of 22 transition metals missed by 0.4 eV per atom on average, and a compound carries its elements' errors in proportion.", "The states at the Fermi level are averaged over about 0.1 eV.", "A label such as Fe1 counts that element's sites, in the structure's order.", "The formation energy is relative to ferromagnetic bcc Fe and α-rhombohedral B.", "Our list of phases has no other structure of this formula, so none was compared.", "r²SCAN puts the magnetic metals Cr, Fe and Co too low in energy beside many of their compounds, so one that has been made can seem unstable, most of all where that element is among its competing phases. In our tests, the formation energies of CoSb, Co₂P, Zr₂Co, HfCo₂, FeGe, FeSi and Cr₃Si lay about 0.1 to 0.2 eV per atom above measured ones, but those of Pt's alloys with Cr or Fe (CrPt₃, FePt, FePt₃ and Fe₃Pt) lay about as far below.", "r²SCAN can give a metal moments that are too large, or that the real one lacks, and can choose the wrong order."], "structure": {"cell": {"a": 5.525, "c": 2.896}, "sites": [["Fe", "2a", 0, 0, 0], ["Fe", "4h", 0.1757, 0.6757, 0.5], ["B", "4g", 0.3848, 0.8848, 0]], "relaxed_in": "r²SCAN", "before_relaxation": {"source": "a calculated one from the Open Quantum Materials Database", "space_group": "P4/mbm", "cell": {"a": 5.488, "c": 2.891}, "sites": [["Fe", "2a", 0, 0, 0], ["Fe", "4h", 0.1713, 0.6713, 0.5], ["B", "4g", 0.3816, 0.8816, 0]]}}, "values": {"formation_energy_eV_per_atom": -0.254, "energy_above_hull_meV_per_atom": 0, "cohesive_energy_eV_per_atom": 5.53, "band_gap_eV": 0.0, "states_at_fermi_level_per_eV_per_atom": 0.43, "unenhanced_sommerfeld_coefficient_mJ_per_K2_per_mol_of_atoms": 1.02, "density_g_per_cm3": 7.11, "volume_Å3_per_atom": 8.84, "magnetic_order": "ferromagnetic", "kind_of_order_is_decided_in_this_method": true, "net_moment_μB_per_formula_unit": 7.19, "dimensions_of_bonding": 3, "is_polar": false, "nearest_neighbours_Å": {"B–B": 1.8, "Fe–B": 2.18}, "neighbours": {"Fe1": "4 B at 2.22 Å and 10 Fe (8 at 2.50 and 2 at 2.90 Å)", "Fe2": "6 B (2 at 2.18 and 4 at 2.19 Å) and 11 Fe at 2.50 to 2.90 Å", "B": "1 B at 1.80 Å and 8 Fe (2 at 2.18, 4 at 2.19 and 2 at 2.22 Å)"}, "lowest_mixture_of_other_formulas": [{"formula": "Fe2B", "space_group": "I4/mcm", "share_of_atoms": 0.6, "formation_energy_eV_per_atom": -0.243, "structure_is_from": "the Materials Project"}, {"formula": "FeB", "space_group": "Cmcm", "share_of_atoms": 0.4, "formation_energy_eV_per_atom": -0.265, "structure_is_from": "the Materials Project"}], "energy_above_that_mixture_meV_per_atom": -2}, "notes_on_the_results": {"notes": ["The relaxed crystal is itself among the listed phases, one from OQMD."]}, "run_times": {"relaxation_and_ground_state": ["The learned potential PET-OMat, first guess at the structure, which DFT may not use (10 atoms): 8 s on 4 vCPUs (Intel Xeon).", "r²SCAN single point, 14 runs: from 4 s (10 atoms, 350 k-points, light settings) to 38 s (20 atoms, 192 k-points, spin-polarised, light settings) on 4 vCPUs, summing to 4.8 min.", "r²SCAN single point, 10 runs (spin-polarised): from 6 s (10 atoms, 350 k-points, light settings) to 25 s (40 atoms, 128 k-points, light settings) on 16 vCPUs (AMD EPYC), summing to 1.7 min.", "r²SCAN relaxation, 4 runs (spin-polarised): from 10 s (10 atoms, 448 k-points, 7 steps) to 19 s (20 atoms, 224 k-points, 7 steps) on 16 vCPUs (AMD EPYC), summing to 64 s.", "r²SCAN single point, 2 runs (10 atoms, spin-polarised, light settings): 22 s (300 k-points) and 35 s (350 k-points) on 4 vCPUs.", "r²SCAN single point with band energies (10 atoms, 980 k-points, bands at 243 k-points, spin-polarised): 34 s on 16 vCPUs (Intel Xeon).", "Together these used 77 vCPU-minutes."]}}